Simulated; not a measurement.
{"formula": "Pd3Cu", "space_group": "Pm-3m", "property": "electric field gradients and quadrupole couplings", "method": {"name": "r²SCAN", "program": "our DFT code", "known_error": "In our tests on 74 crystals, 83 quadrupole couplings of various elements lay typically 10% from the measured ones, and within 25% four times in five, though small ones can be far off."}, "notes": ["The gradients are for atoms at rest. Vzz is the tensor's principal value of largest size. A coupling is the size of eQVzz/h, for the isotope's tabulated quadrupole moment Q (Stone, IAEA, INDC(NDS)-0833, 2021).", "The gradient at Pd is what is left of large parts that cancel. In our repeats of gradients over 0.3 × 10²¹ V/m² that passed our other checks, our DFT code's and VASP's sizes differed by over a quarter at 3 of 36 sites of Pd and 12 of 55 of Pt."], "caution": "The crystal's structure or ground state is in some doubt; see the notes after the results.", "structure": {"cell": {"a": 3.837}, "sites": [["Pd", "3c", 0, 0.5, 0.5], ["Cu", "1a", 0, 0, 0]], "relaxed_in": "r²SCAN", "starting_structure": "a calculated one from the Alexandria database"}, "values": {"sites": {"Pd": {"Vzz_1e21_V_per_m2": 1.29, "asymmetry": 0.0, "Vzz_axis": "along ⟨100⟩", "isotope": "105Pd", "quadrupole_coupling_size_MHz": 20.6, "highest_NQR_line_MHz": 6.18}, "Cu": {"Vzz_1e21_V_per_m2": 0.0}}}, "ground_state": {"method": "r²SCAN", "program": "our DFT code", "energy_above_hull_meV_per_atom": 0, "magnetic_order": "none"}, "notes_on_the_results": {"notes": ["Among the atoms of Pd, Vzz lies along 3 different directions.", "By Löwdin's projections, Pd's d orbitals hold 9.34 electrons, and dxy + dx²−y² − (dxz + dyz)/2 − dz² is +0.07, with z along the axis of Vzz. These counts move charge from anions to cations, so they compare only between sites with like neighbours, and to about 0.03 electron. A positive imbalance makes Vzz more positive, but uneven p orbitals, which aren't counted, often outweigh it.", "The remaining notes are on the crystal's structure and ground state.", "Learned potentials relaxed some other structures of this formula and put them higher, and DFT didn't calculate them, so one may still be lower."]}, "run_times": {"this_property": ["Our DFT code, r²SCAN single point with electric field gradients, 2 runs (4 atoms): 10 s (6,750 k-points) and 26 s (19,652 k-points) on 4 vCPUs (AMD EPYC).", "Our DFT code, r²SCAN single point (4 atoms, 3,456 k-points): 9 s on 4 vCPUs (AMD EPYC).", "Together these used 3.0 vCPU-minutes."]}}